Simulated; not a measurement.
{"formula": "TiFeNiPt", "space_group": "Pmmm", "property": "magnetocrystalline anisotropy and orbital moments", "method": {"name": "r²SCAN with spin–orbit coupling, in the projected form, by second variation, summed by tetrahedra", "program": "dft", "known_error": "On 20 ferromagnetic metals in our tests, given their measured structures and orders, it had the measured easy direction for 16 and the anisotropy constant within a factor of two for 10, but another order can reverse its sign. r²SCAN has no unique form for spins that can tilt. On 60 random magnets with small cells, in the DFT code but with smearing, older PAW data and coarser k-meshes, the spin–orbit part in its multicollinear form, which we trust less, differed from the projected form's by a median of 21%, and had the other sign for 6. In the projected form, second variation came within 10% of self-consistent runs for 56 of the 58 of those that had both."}, "notes": ["The anisotropy field is 2K/M, the magnetic hardness is √(K/μ₀M²), and the bound on the energy product is for a coercivity as large as that field.", "With so heavy an element, second variation can be a third off a self-consistent result.", "The anisotropy is for 0 K, and includes the dipolar energy. We haven't tested the orbital moments against measurements.", "The remaining notes are on the crystal's structure and ground state.", "r²SCAN puts the magnetic metals Cr, Fe and Co too low in energy beside many of their compounds, so one that has been made can seem unstable, most of all where that element is among its competing phases.", "r²SCAN can give a metal moments that are too large, or that the real one lacks, and can choose the wrong order."], "structure": {"cell": {"a": 3.702, "b": 3.727, "c": 3.797}, "sites": [["Ti", "1a", 0, 0, 0], ["Fe", "1f", 0.5, 0.5, 0], ["Ni", "1d", 0.5, 0, 0.5], ["Pt", "1g", 0, 0.5, 0.5]], "relaxed_in": "r²SCAN", "starting_structure": "a calculated one from the Alexandria database"}, "values": {"anisotropy_constant_MJ_per_m3": 0.99, "anisotropy_energy_meV_per_magnetic_atom": 0.32, "easy_axis": "c", "hard_axis": "a", "direction_is_clear_of_the_k_point_error": true, "anisotropy_field_T": 5.9, "magnetic_hardness_parameter": 2.64, "bound_on_the_energy_product_kJ_per_m3": 36, "spin_magnetisation_T": 0.42, "orbital_moments_μB": {"spins along c": {"Ti": -0.015, "Fe": 0.057, "Ni": -0.002, "Pt": 0.037}, "spins along b": {"Ti": -0.011, "Fe": 0.063, "Ni": 0.009, "Pt": 0.034}}}, "ground_state": {"method": "r²SCAN", "program": "dft", "energy_above_hull_meV_per_atom": 30, "magnetic_order": "ferrimagnetic"}, "notes_on_the_results": {"notes": ["Spin–orbit coupling is added to the collinear state by second variation. In r²SCAN the spin moments within atomic spheres are Ti −0.71, Fe 2.61, Ni 0.29, Pt 0.11 μB. The magnetic atoms are taken to be those of Fe.", "The easiest direction is c. Spins along b cost 0.324 meV per magnetic atom more, and along a, the hardest, 1.387. The barrier between the first two is K = 0.99 MJ/m³, to within about 0.16 from the k-points and how they are summed.", "In meV per magnetic atom, the energy along b less that along c is made of +0.255 from spin–orbit coupling in second variation with smearing, +0.036 from removing the smearing and +0.034 from the dipolar fields between the atoms (without a sample's shape). Half the change in each element's spin–orbit energy is Ti +0.008, Fe −0.357, Ni −0.073, Pt +0.619. That splits what two elements cause together equally between them, and would add up to the first part if second order were exact.", "Orbital moments are means over a site's atoms, projected on orthogonalised (Löwdin) atomic orbitals, in second variation, and positive where parallel to the atom's spin.", "The dipolar part is summed over the spin density of the run without spin–orbit coupling. It leaves out each atom's field on itself, taking an atom to be all the points that lie nearest to it. With touching spheres as the atoms, it would be +0.035 meV per magnetic atom, in place of +0.034.", "In its projected form, r²SCAN sees the spin density only along the direction that is being tested, so a tilt of the spins away from that direction has no exchange field.", "The finest k-mesh has 18,522 points. The directions' energies are summed on it by tetrahedra, which have no smearing but converge more slowly with the k-mesh. The density, the spin and orbital moments and the elements' shares have a Gaussian smearing of 0.1 eV. The PAW data and the cutoff, of 627 eV, are the defaults of the DFT code."]}, "run_times": {"this_property": ["r²SCAN single point (4 atoms, 686 k-points, spin-polarised): 11 s on 4 vCPUs (Intel Xeon).", "NumPy and SciPy, dipolar sum over the spin density: 1 s on 4 vCPUs (Intel Xeon).", "r²SCAN single point with force-theorem magnetic anisotropy, continued from the converged state, 2 runs (4 atoms, 686 k-points, spin-polarised): 87 s (5,488-point k-mesh for the non-self-consistent bands) and 3.5 min (18,522-point k-mesh for the non-self-consistent bands) on 4 vCPUs (Intel Xeon).", "Together these used 21 vCPU-minutes."]}}